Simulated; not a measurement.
{"formula": "V6O5F19", "space_group": "P1", "property": "orbital make-up of the electronic states", "method": {"name": "r²SCAN+U+rVV10 (U = 1 eV on V), with Löwdin's projections of the states", "program": "our DFT code", "known_error": "In our tests on eleven compounds of Cr to Ni, VASP's U, which acts on other orbitals than our DFT code's, gave the d states 1 to 9 points more of the valence edge, in one made the lowest empty state another band's, and moved the d states' centre up by up to 0.4 eV and the anion's p down by up to 0.6 in the five where those were compared, while another choice of orbitals often changes a share by 10 to 60% of itself."}, "notes": ["Our DFT code projects the states on free atoms' orbitals, made orthogonal by Löwdin's method, and our own script averages over energy, so counts and shares are approximate.", "A shell's centre is the mean energy of the middle 80% of its filled states, over all its element's atoms, and its marks are the means around their 10% and 90% points. Its count includes its share of the bonds, so a formally empty shell has one too.", "What a shell has below the lowest energy that is counted, as in the 2s bands of N, O and F, is left out, so its count can be short.", "Energies are from the valence-band top, and states are counted down to −12 eV. A shell may have gaps between its marks, so its centre is a mean and needn't be a level. Weight in a distant band can pull a mark far out, and the centre too.", "The U lowers the filled states of the shell that it acts on and raises the empty ones, so these figures depend on its size.", "The shares of the highest filled and the lowest empty state are means over any states that are degenerate with them. Those within 0.3 eV can differ, since a flatter band nearby can outweigh that state.", "The rest of the states lies in shells that aren't named, such as most elements' outer s, or in no orbital, as between the atoms. Most metals' empty p shells aren't projected on, so their neighbours' counts and shares take in part of that weight.", "The remaining notes are on the crystal's structure and ground state.", "In our tests on five chlorides and bromides, the gap in r²SCAN with a U was up to 1.5 eV too narrow. We have tested no fluoride, whose gap may be several eV too narrow.", "r²SCAN+U+rVV10 can choose the wrong magnetic order, or give one to a crystal that really has none.", "A U can give moments to a compound with one d electron that really has none, as it does the metal SrVO₃, and VO₂, whose ions really pair."], "caution": "The crystal's structure or ground state is in some doubt; see the notes after the results.", "values": {"filled_shells": {"V 3d": {"electrons_per_atom": 2.7, "centre_eV": -4.66, "lower_mark_eV": -6.0, "upper_mark_eV": -2.2}, "O 2p": {"electrons_per_atom": 4.5, "centre_eV": -3.34, "lower_mark_eV": -5.4, "upper_mark_eV": -1.8}, "F 2p": {"electrons_per_atom": 5.5, "centre_eV": -3.84, "lower_mark_eV": -5.7, "upper_mark_eV": -2.4}}, "shares_within_0.3_eV_of_the_valence_band_top_percent": {"V 3d": 73, "F 2p": 25, "O 2p": 1, "the rest": 2}, "shares_within_0.3_eV_of_the_conduction_band_bottom_percent": {"V 3d": 78, "F 2p": 19, "O 2p": 2, "the rest": 2}, "shares_of_the_highest_filled_state_percent": {"V 3d": 71, "F 2p": 25, "O 2p": 2, "the rest": 2}, "shares_of_the_lowest_empty_state_percent": {"V 3d": 79, "F 2p": 20, "the rest": 1}}, "structure": {"cell": {"a": 5.506, "b": 5.506, "c": 12.141, "alpha": 76.95, "beta": 89.47, "gamma": 87.35}, "sites": [["V", "1a", 0, 0, 0], ["V", "1a", 0.0166, 0.2584, 0.3338], ["V", "1a", 0.3981, 0.0502, 0.6669], ["V", "1a", 0.4716, 0.4715, -0.0002], ["V", "1a", 0.5243, 0.8125, 0.3336], ["V", "1a", 0.898, 0.55, 0.6671], ["O", "1a", 0.1981, 0.8573, 0.6666], ["O", "1a", 0.1984, 0.2002, 1.0004], ["O", "1a", 0.2265, 0.0462, 0.3336], ["O", "1a", 0.6981, 0.3568, 0.6672], ["O", "1a", 0.7251, 1.012, 0.3335], ["F", "1a", -0.0675, 0.2028, 0.4754], ["F", "1a", -0.0551, 0.8704, 0.1416], ["F", "1a", -0.0593, 0.5458, 0.8095], ["F", "1a", 0.1845, 0.5196, 0.3339], ["F", "1a", 0.181, 0.3425, 0.6692], ["F", "1a", 0.2075, 0.7186, 0.9985], ["F", "1a", 0.4458, 0.0389, 0.8096], ["F", "1a", 0.4346, 0.3705, 0.1444], ["F", "1a", 0.441, 0.7102, 0.4745], ["F", "1a", 0.4375, 0.5093, 0.8552], ["F", "1a", 0.4404, 0.8491, 0.1928], ["F", "1a", 0.4394, 0.189, 0.5246], ["F", "1a", 0.6811, 0.8448, 0.6648], ["F", "1a", 0.6963, 0.5318, 0.3339], ["F", "1a", 0.7152, 0.2059, 0.0013], ["F", "1a", 0.6958, 0.6952, -0.0004], ["F", "1a", 0.9459, 0.6808, 0.5245], ["F", "1a", 0.9311, 0.3447, 0.1923], ["F", "1a", 0.9422, 0.0181, 0.8579]], "relaxed_in": "r²SCAN+U+rVV10 (U = 1 eV on V)", "starting_structure": "a calculated one from the Materials Project"}, "ground_state": {"method": "r²SCAN+U+rVV10", "program": "our DFT code", "energy_above_hull_meV_per_atom": 19, "magnetic_order": "antiferromagnetic"}, "notes_on_the_results": {"notes": ["The remaining notes are on the crystal's structure and ground state.", "The crystal's relaxation moved far from the starting structure.", "The electrons with a U may settle in several states, and this is the lowest that a search found in this cell."]}, "run_times": {"this_property": ["Our DFT code, r²SCAN+U+rVV10 single point with density of states (60 atoms, 48 k-points, 280-point k-mesh for the density of states, spin-polarised): 39 min on 16 vCPUs (Intel Xeon)."]}}